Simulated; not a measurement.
{"formula": "GdInTe2", "space_group": "R-3m", "property": "Mössbauer parameters", "of": {"nucleus": "155Gd"}, "method": {"name": "r²SCAN+rVV10", "program": "dft", "known_error": "In our tests its isomer shifts missed 17 measured ones by 0.02 mm/s on average, of a range of 0.7."}, "notes": ["The parameters are for atoms at rest. Velocities are for the γ ray of 86.5 keV. The coupling is eQVzz, for the ground level's tabulated quadrupole moment Q of +1270 mb (Stone, IAEA, INDC(NDS)-0833, 2021).", "The isomer shift is against a source in SmPd₃, from the density at the nucleus by a straight line that is fitted to the measured shifts of 17 sites. Thirteen of those sites are in closely related silicides, and none is in an oxide. In our tests on three metals, Vzz was 0.4 to 1.6 times the measured one.", "Spin–orbit coupling is left out, which can move the gradients at and beside Gd, In and Te. In our tests it moved some heavy elements' by next to nothing, and Bi's in Bi₂Se₃ by over half.", "The gradients are those of the magnetic state, whose order, uneven filling of the orbitals or slight distortion can give a site a gradient or an asymmetry that the structure's symmetry forbids.", "The remaining notes are on the crystal's structure and ground state.", "The ground state's two gaps alone don't show whether spin–orbit coupling has inverted the bands.", "r²SCAN+rVV10 can choose the wrong magnetic order, or give one to a crystal that really has none."], "caution": "The crystal's structure or ground state is in some doubt; see the notes after the results.", "structure": {"cell": {"a": 4.406, "c": 24.065}, "sites": [["Gd", "3a", 0, 0, 0], ["In", "3b", 0, 0, 0.5], ["Te", "6c", 0, 0, 0.2589]], "relaxed_in": "r²SCAN+rVV10", "starting_structure": "a calculated one from the Alexandria database"}, "values": {"sites": {"Gd": {"isomer_shift_mm_per_s": 0.55, "quadrupole_coupling_mm_per_s": -0.34, "Vzz_1e21_V_per_m2": -0.77, "asymmetry": 0.15, "Vzz_axis": "along c"}}}, "ground_state": {"method": "r²SCAN+rVV10", "program": "dft", "energy_above_hull_meV_per_atom": 20, "magnetic_order": "antiferromagnetic"}, "notes_on_the_results": {"notes": ["No hyperfine field is given, since in our tests at Eu and Gd its contact part was 3 to 8 times the whole measured field.", "The remaining notes are on the crystal's structure and ground state.", "In r²SCAN+rVV10, a gap as narrow as this crystal's is often half the real one, or less."]}, "run_times": {"this_property": ["r²SCAN+rVV10 single point with electric field gradients (8 atoms, 1,024 k-points, spin-polarised): 44 s on 16 vCPUs (AMD EPYC)."]}}